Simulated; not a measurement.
{"formula": "CsCdMnCl5", "space_group": "C2/c", "property": "Bader charges", "method": {"name": "r²SCAN+U+rVV10 (U = 1.7 eV on Mn), with Bader's analysis of the density", "program": "our DFT code", "known_error": "In our tests on over 100 crystals, our DFT code's and VASP's mean charges of an element differed by 0.01 e in the median, and by about 0.3 e at most, in perchlorates, where our DFT code's match a calculation with all the electrons."}, "notes": ["Sites are numbered by element in the order of the structure's list, and are given only where an element's atoms differ by 0.05 e or more.", "A Bader charge is not an oxidation state: in a salt it's usually smaller, and in an alloy it also counts how the atoms share the space.", "Our own script averages the atoms' charges, and gives any maximum of the density on a bond between two like atoms of a non-metal or metalloid to those atoms.", "The remaining notes are on the crystal's structure and ground state.", "In our tests on five chlorides and bromides, the gap in r²SCAN with a U was up to 1.5 eV too narrow.", "r²SCAN+U+rVV10 can choose the wrong magnetic order, or give one to a crystal that really has none."], "structure": {"cell": {"a": 8.91, "b": 12.218, "c": 9.376, "beta": 111}, "sites": [["Cs", "4e", 0, 0.35, 0.25], ["Cd", "4a", 0, 0, 0], ["Mn", "4e", 0, 0.69, 0.25], ["Cl", "4e", 0, 0.0723, 0.25], ["Cl", "8f", 0.1067, 0.1996, 0.6016], ["Cl", "8f", 0.1924, 0.4191, 0.941]], "relaxed_in": "r²SCAN+U+rVV10 (U = 1.7 eV on Mn)", "starting_structure": "a calculated one from the Alexandria database"}, "values": {"mean_charges_e": {"Cs": 0.88, "Cd": 1.24, "Mn": 1.42, "Cl": -0.71}, "charges_of_unlike_sites_e": {"Cl1": -0.64, "Cl2": -0.72, "Cl3": -0.74}, "mean_basin_volumes_Å3": {"Cs": 37.2, "Cd": 16.2, "Mn": 14.2, "Cl": 33.5}}, "ground_state": {"method": "r²SCAN+U+rVV10", "program": "our DFT code", "energy_above_hull_meV_per_atom": 73, "magnetic_order": "antiferromagnetic"}, "run_times": {"this_property": ["Our DFT code, r²SCAN+U+rVV10 single point with Bader charges (32 atoms, 48 k-points, spin-polarised): 3.5 min on 16 vCPUs (Intel Xeon)."]}}